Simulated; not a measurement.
{"formula": "La2Ag2O2TeSe", "space_group": "P4mm", "property": "relaxed structure and formation energy", "method": {"name": "r²SCAN", "program": "dft", "known_error": "On compounds other than oxides and halides in our tests, it missed measured formation enthalpies by 0.06 eV per atom and volumes by 1.6% on average. Its competing phases and elements may have used any of our builds. Put on one zero, their energies agreed within 0.13 meV per atom in nine of ten, but about one magnetic run in fifty ended in another state."}, "notes": ["A learned potential took the relaxation's first steps, and DFT finished it. No distortion of lower symmetry was looked for, except any that an order of spins or orbitals brings, so the crystal may be unstable against one.", "The values with spin–orbit coupling rest on a further run, with no atom moved. All the others leave it out.", "The hull is built from a list of measured and predicted phases of these elements, in the same method. Most of those were relaxed by a learned potential and then loosely by DFT, which in a few left the potential's cell as it was.", "In our tests the cohesive energies of 22 transition metals missed by 0.4 eV per atom on average, and a compound carries its elements' errors in proportion.", "A label such as La1 counts that element's sites, in the structure's order.", "Our list of phases has no other structure of this formula, so none was compared.", "r²SCAN puts Cu's and Ag's filled d levels too high, so such a compound's gap is typically 0.6 to 1.1 eV too narrow, and can close.", "With spin–orbit coupling a gap in r²SCAN is usually too narrow, so it needn't be nearer the real one than the gap without."], "structure": {"cell": {"a": 4.183, "c": 9.701}, "sites": [["Ag", "2c", 0.5, 0, 0], ["La", "1a", 0, 0, 0.3555], ["La", "1b", 0.5, 0.5, 0.5995], ["O", "2c", 0.5, 0, 0.4788], ["Te", "1a", 0, 0, 0.7943], ["Se", "1b", 0.5, 0.5, 0.1888]], "relaxed_in": "r²SCAN", "before_relaxation": {"source": "a calculated one from the Open Quantum Materials Database", "space_group": "P4mm", "cell": {"a": 4.189, "c": 9.565}, "sites": [["Ag", "2c", 0.5, 0, 0], ["La", "1a", 0, 0, 0.3555], ["La", "1b", 0.5, 0.5, 0.6017], ["O", "2c", 0.5, 0, 0.48], ["Te", "1a", 0, 0, 0.7923], ["Se", "1b", 0.5, 0.5, 0.1912]]}}, "values": {"formation_energy_eV_per_atom": -2.164, "energy_above_hull_meV_per_atom": 3, "cohesive_energy_eV_per_atom": 5.17, "band_gap_eV": 1.64, "gap_is_direct": true, "least_direct_gap_eV": 1.64, "density_g_per_cm3": 7.16, "volume_Å3_per_atom": 21.22, "magnetic_order": "none", "formation_energy_with_spin_orbit_eV_per_atom": -2.162, "band_gap_with_spin_orbit_eV": 1.45, "least_direct_gap_with_spin_orbit_eV": 1.45, "dimensions_of_bonding": 3, "is_polar": true, "nearest_neighbours_Å": {"La–O": 2.4, "Ag–Se": 2.78, "Ag–Te": 2.89}, "neighbours": {"Ag": "2 Se at 2.78 Å, 2 Te at 2.89 Å and 4 Ag at 2.96 Å [AgSe₂Te₂ tetrahedron, angles 93 to 117°]", "La1": "4 O at 2.41 Å and 4 Se at 3.37 Å", "La2": "4 O at 2.40 Å and 4 Te at 3.51 Å [LaO₄Te₄ square antiprism]", "O": "4 La (2 at 2.40 and 2 at 2.41 Å)", "Te": "4 Ag at 2.89 Å and 4 La at 3.51 Å", "Se": "4 Ag at 2.78 Å and 4 La at 3.37 Å"}, "shortest_distances_of_other_pairs_Å": {"La–La": 3.79}, "lowest_mixture_of_other_formulas": [{"formula": "LaAgOSe", "space_group": "P4/nmm", "share_of_atoms": 0.5, "formation_energy_eV_per_atom": -2.221, "structure_is_from": "OQMD"}, {"formula": "LaAgOTe", "space_group": "P4/nmm", "share_of_atoms": 0.5, "formation_energy_eV_per_atom": -2.112, "structure_is_from": "OQMD"}], "energy_above_that_mixture_meV_per_atom": 3}, "notes_on_the_results": {"notes": ["Through its 2 Te and 2 Se, Ag shares edges with 4 Ag and 4 La, and corners with 4 Ag (Ag–Te/Se–Ag 93 to 98°) and 8 La. Through its 4 O and 4 Se, La1 shares faces with 4 La, edges with 4 Ag and 4 La, and corners with 8 Ag and 4 La. Through its 4 O and 4 Te, La2 shares faces with 4 La, edges with 4 Ag and 4 La, and corners with 8 Ag and 4 La.", "The formation energy is relative to fcc Ag, double hcp La, O₂ molecules, trigonal Te and trigonal Se.", "No moments survive from a start with parallel spins.", "The band gap is direct, at Γ."]}, "run_times": {"relaxation_and_ground_state": ["The learned potential PET-MAD, first guess at the structure, which DFT may not use (8 atoms): 11 s on 4 vCPUs (AMD EPYC).", "r²SCAN single point, 3 runs (8 atoms): from 9 s (32 k-points) to 16 s (256 k-points) on 4 vCPUs (AMD EPYC), summing to 38 s.", "r²SCAN relaxation (8 atoms, 64 k-points, 5 steps): 15 s on 4 vCPUs (AMD EPYC).", "r²SCAN single point with band energies, 2 runs (8 atoms, 64 k-points): 11 s (bands at 3 k-points) and 17 s (bands at 58 k-points) on 4 vCPUs (AMD EPYC).", "r²SCAN+SOC single point with band energies (8 atoms, 32 k-points, bands at 9 k-points): 24 s on 4 vCPUs (AMD EPYC).", "r²SCAN+SOC single point with band energies (8 atoms, 32 k-points, with a search for the band edges over many further k-points): 12 s on 16 vCPUs (AMD EPYC).", "Together these used 11 vCPU-minutes."]}}